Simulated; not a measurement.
{"material": "amorphous Hf₅₀Mg₅₀ oxide", "family": "amorphous high-κ oxides", "design": {"base": "Hf", "second": "Mg", "second_percent": 50, "third": null, "third_percent": 0, "fourth": null, "fourth_percent": 0, "nitrogen": 0}, "nominal_atomic_percent": {"Hf": 20.0, "Mg": 20.0, "O": 60.0}, "method": "The learned potential PET-MAD-S 1.6 cooled 6 melts of about 100 atoms (starting temperature 3900 to 4300 K) at 87 to 270 K/ps, with its pressure corrected to DFT's, to 45% of their starting temperature, and then to 300 K in a few ps. r²SCAN+rVV10 then relaxed each glass's atoms and volume at 0 K. Springs kept the hot anions from pairing. So fast a quench leaves more disorder than a real glass has, and the composition may really crystallise or unmix. VASP then calculated the cells in r²SCAN+rVV10 at one k-point, without spin. A cell counts as relaxed if no force is over 0.15 eV/Å. A learned potential proposes how the ions follow a strain or a field, and directions in which it slides are pinned. That can leave one cell's modulus a fifth too high. The moduli are Voigt's averages, an upper bound. Neighbours are counted within 1.32 times the cation's usual distance to its three nearest anions, and their means are over the cations. The mean bond length averages each kind of bond's median. The formation energy is from the elements' crystals and molecules, whose runs had their own cutoff and k-meshes, with no correction. The electrons' responses are plain r²SCAN's. The spectrum is of independent electrons on a finer mesh, with the empty bands raised by HSE06's shift. Tauc's line is fitted where α is 30,000 to 200,000 per cm, and no gap is given where it ends well below the cells' lowest transitions. The index is at 633 nm, from ε∞ in a finite field, with that spectrum's dispersion.", "check_against_measurements": {"summary": "Against measurements on dense films and bulk glasses of oxides and oxynitrides, this method's mean error, and its root-mean-square error in a change, were: density 1% low and 5% (45 cases); Young's modulus 18% low and 21% (29 cases); index 1% high and 3% (34 cases); dielectric constant κ 3% low and 37% (76 cases); Tauc gap 13% low and 23% (31 cases, and 1 with no value). Over amorphous materials of all sorts, they were 1% high and 2% for 50 bond lengths, and 1% high and 13% for 53 coordination numbers. No formation energy or thermal conductivity was compared.", "properties": {"density": {"bar": "met", "least_change_taken_as_resolved": "12%"}, "Young's modulus": {"bar": "missed, with an error in a change of 21% (23% among films), against a bar of 11% and 64% for predicting no change", "least_change_taken_as_resolved": "26%"}, "refractive index": {"bar": "missed, with an error in a change of 4.1% among films, against a bar of 3.5% and 19% for predicting no change", "least_change_taken_as_resolved": "7%"}, "dielectric constant κ": {"bar": "missed, with an error in a change of 37% (45% among films), against a bar of 15% and 90% for predicting no change", "least_change_taken_as_resolved": "57%"}, "Tauc gap": {"bar": "missed, with an error in a change of 23%, against a bar of 9% and 39% for predicting no change", "least_change_taken_as_resolved": "26%"}, "mean bond length": {"bar": "missed, with an error in a change of 2.7% among films, against a bar of 2% and 22% for predicting no change", "least_change_taken_as_resolved": "4%"}, "mean coordination number": {"bar": "missed, with an error in a change of 13% (15% among films), against a bar of 10% and 69% for predicting no change", "least_change_taken_as_resolved": "17%"}}}, "density_g_per_cm3": {"mean": 6.984, "standard_error": 0.071, "cells": 6}, "youngs_modulus_gpa": {"mean": 134.204, "standard_error": 5.479, "cells": 6}, "refractive_index": {"mean": 1.929, "standard_error": 0.012, "cells": 4}, "static_dielectric_constant": {"mean": 15.892, "standard_error": 0.471, "cells": 4}, "tauc_gap_ev": {"mean": 5.557, "standard_error": 0.07, "cells": 4}, "mean_coordination": {"mean": 5.542, "standard_error": 0.035, "cells": 6}, "mean_bond_length_angstrom": {"mean": 2.067, "standard_error": 0.004, "cells": 6}, "formation_energy_ev_per_atom": {"mean": -3.385, "standard_error": 0.008, "cells": 6}, "reuss_lower_bound_on_youngs_modulus_gpa": 111.347, "neighbours": {"Hf": {"O": {"number": 6.117, "median_distance_angstrom": 2.096}}, "Mg": {"O": {"number": 4.967, "median_distance_angstrom": 2.033}}, "O": {"Hf": {"number": 2.039, "median_distance_angstrom": 2.096}, "Mg": {"number": 1.656, "median_distance_angstrom": 2.033}}}, "spectrum": {"note": "Near and below the gap it includes the defect states that so fast a quench leaves.", "photon_energy_ev": [4.6, 5.1, 5.6, 6.1, 6.6, 7.1, 7.6, 8.1, 8.6], "epsilon_2": [0.0, 0.01, 0.075, 0.305, 1.014, 2.072, 3.365, 4.262, 4.662]}, "notes_on_the_results": {"remarks": ["2 of the 6 melts showed Bragg peaks at first, and ended amorphous only when cooled again, faster.", "HSE06's highest filled and lowest empty levels at Γ, which may be a defect's, lie 5.20, 5.37, 4.97, 5.43 eV apart in the cells. It puts the six levels on each side of the gap 1.10 eV further apart, on average, than r²SCAN does.", "Tauc's line is fitted to the cells' mean r²SCAN spectrum of independent electrons, raised by that much, where α is 30,000 to 200,000 cm⁻¹. α first reaches 10,000 cm⁻¹ at 5.65 eV and 100,000 cm⁻¹ at 6.45 eV.", "The cells' own indices are 1.949, 1.919, 1.900, 1.946, and those cells' mean density is 7.001 g/cm³."]}, "run_times": ["melt and quench on the learned potential PET-MAD-S 1.6 (with VASP's single points, to correct its pressure), 6 runs (100 atoms): 4,756 to 6,563 s each on 4 vCPUs (AMD EPYC).", "r²SCAN+rVV10 relaxation in VASP, 6 runs (100 atoms): 253 to 462 s each on 16 vCPUs (AMD EPYC, Intel Xeon).", "r²SCAN response to a field in VASP, 4 runs (100 atoms): 616 to 1,814 s each on 16 vCPUs (AMD EPYC, Intel Xeon).", "r²SCAN+rVV10 force constants in VASP, 4 runs (100 atoms): 693 to 1,079 s each on 16 vCPUs (AMD EPYC).", "r²SCAN+rVV10 elastic constants in VASP, 6 runs (100 atoms): 748 to 1,089 s each on 16 vCPUs (AMD EPYC, Intel Xeon).", "HSE06 levels in VASP, 4 runs (100 atoms): 142 to 311 s each on 16 vCPUs (AMD EPYC).", "r²SCAN optical spectrum in VASP, 4 runs (100 atoms): 419 to 803 s each on 16 vCPUs (AMD EPYC, Intel Xeon)."]}